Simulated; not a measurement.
{"film": "amorphous In₂O₃ (in cells of 150 atoms)", "defect": "one added H", "series": "Added H atoms in amorphous In₂O₃ (in cells of 150 atoms), from site to site", "method": "Plane-wave PAW DFT in our DFT code, at the one k-point (¼, ¼, ¼) and at the film's own fixed lattice. r²SCAN found the structures, with the middle of a smooth cutoff at 330 eV in the searches and then at 540 eV. HSE06, DD-PBE0 and HISS are single points at those structures, at 510 eV. DD-PBE0 has 1/ε∞ = 0.238 of exact exchange, by the film's calculated ε∞, and HISS is a double range-separated hybrid. An even number of electrons was relaxed without spin, and then tested for a lower magnetic state in r²SCAN, but in the hybrids only at saddles with a narrow gap. \"HSE06, relaxed\" is no single point, but has each structure converged again in HSE06. At each charge DFT relaxed starting structures about the site, and for a full shell that stayed there a learned potential proposed more. The lowest form at the site was taken, which needn't be the lowest in the cell. Where hops were searched, it then settled, step by step, into any lower minimum that it reaches with its electrons kept, either over less than 0.2 eV or, if that minimum is no hop away, by a way no higher than its lowest hop. Values are for the settled form unless they say otherwise. H was searched throughout one sphere, of radius 3.5 Å about an O, so its forms lie at different places. At +1 it's a hydroxyl. At −1 it was searched as H⁻ on metal, and separately as a hydroxyl beside two electrons that metals trap within 4.2 Å of the H, and a level takes the lower of those in each method unless it says otherwise. That second search mostly began by drawing two metals together as the O between them made way, or by making room for a lone pair on any Sn, Sb or Ge. It had no learned potential, hops or settling, so how fast its form arises is unknown, and charge 0 wasn't started from it. A formation energy has the Fermi level at the conduction edge, counts O from ½O₂ and H from ½H₂ at rest, and has Kumagai and Oba's correction for a charge's images. A level (q/q′) is the Fermi level at which those charges tie. Levels are counted from the same method's conduction edge in the perfect cell, with its atoms at rest, so a negative one is in the gap and a positive one in the band. That edge is at Γ, from a 2×2×2 mesh. Electrons that spread over more than a quarter of the atoms are the band's, and give no value. Atoms' shares and charges, lengths and harmonic wavenumbers are r²SCAN's. A free energy adds the ideal gas and three modes for each atom that comes or goes, and no other change in the film's vibrations or edges. To see whether the glass itself had relaxed, each full shell's form was undone, with any missing O put back in the best of up to 25 holes. A form one hop away wasn't, and may include such a gain. It's the end of one of the lowest few hops, and others may end lower. A metal counts as bonded to O and to H within 2.65 and 2.45 Å for In. A bond to O is broken or made if it passes that by 0.15 Å on both sides. Coordinates are in Å from the O, the vacant site, the H or the middle of two H.", "film's_making": "The film is modelled by 6 cubic and periodic cells of 150 atoms, with no surface and no hydrogen of their own. They're fully oxidised (In at +3), so no cation dopes them, and they have no carriers. A learned potential cooled each from a melt, at 30 K/ps from 1,900 to 700 K, at no pressure. 6 more of this film's cells were dropped for beginning to crystallise. r²SCAN relaxed the cells to zero pressure, though a cube keeps a shear stress, mostly of 1 to 2 GPa, and aged them: it put a vacancy (neutral, and +2) or a proton at each O, or a hydride beside each metal atom, relaxed, undid that and relaxed again, and kept forms that were over 0.04 eV lower with no O–O or metal–metal bond. A wider search can still find lower ones. A sputtered or ALD film isn't made so, and its structure may differ.", "known_errors": "A random sample of defects was repeated, across some tens of amorphous oxides of In or Sn with various other cations. At the same structures, 34 r²SCAN levels differed in VASP by 0.03 eV, and 70 formation energies by 0.05 (root mean squares; 2 and 4% of the gap). From each method's conduction edge, 136 levels lay on average 0.53 eV higher in r²SCAN than in the RPA with G₀W₀'s edge, and 0.38 higher in HSE06 (20 and 14% of G₀W₀'s gap). DD-PBE0's and HISS's differed from the RPA's by 2 and 4% of it (root mean squares), though their gaps are 19 and 23% wider. None of those was a one-electron level, or that of a hydroxyl's own search. At 16 sites in ten oxides with other cations than In, Ga and Zn, about 50% more starts were added to r²SCAN's search for a hydroxyl at −1. Fourteen kept their energy within 0.05 eV. One came out 0.09 eV higher, and one 0.74 lower, which lowers its level by about a third of r²SCAN's gap. The following tests are of the same methods in amorphous In–Ga–Zn oxides. At 34 sites r²SCAN's search was repeated with twice the effort and another seed. Of their 60 forms, 49 kept their energy within 0.05 eV. Seven came out lower, by up to 0.4 eV (about 30% of r²SCAN's gap), and four higher, by up to 0.75. Forms in five compositions were relaxed again in cells eight times as large, in r²SCAN at the lower cutoff and with no new search. Some bare vacancies then gave their electrons to the band, and fell by 0.4 to 1.5 eV (30% of r²SCAN's gap or more), so the small cell can hold forms that a film wouldn't. They were all three neutral ones whose filled level lay within 0.3 eV of the conduction edge, three of 13 from there to 0.7, and seven of nine at +1 within 0.6, but none of 13 deeper forms. With electrons kept at the defect, 39 levels moved by 0.05 eV (root mean square; 4% of that gap), and 81 formation energies by 0.06, but 20 others, in which more than five atoms move over 0.5 Å, by 0.18 (15%). Those tests were made before the hydroxyl was searched at −1. With about twice the starts its energy stayed within 0.05 eV at 17 of 24 sites, fell at six, by up to 0.3 eV (about 25% of r²SCAN's gap), and rose at one, by 0.4. A site then also starts from the whole cell's other minima, which lowered about one in eight, by a median of 0.3 eV and up to 1.2. Others may be missed by as much. In cells eight times as large, 20 forms with two electrons trapped beside one H were relaxed again too. Five of the nine whose filled level lay over r²SCAN's conduction edge or within 0.3 eV of it gave them to the band, but none of 11 deeper ones. With their electrons kept, their levels moved by 0.05 eV (root mean square; 3% of r²SCAN's gap). With the hydroxyl, 13 r²SCAN levels differed in VASP by 0.02 eV (2% of the gap), and 11 lay on average 0.57 eV over the RPA's, HSE06's 0.36 over, DD-PBE0's 0.04 under and HISS's 0.06 over (19, 12, 1 and 2% of G₀W₀'s gap). The correction for images puts its whole charge at the H, which by a model of two point charges lowers its level by about 0.02 eV.", "lab_check": "Nothing that this method gives for defects in this film has been checked against measurements. Against six measured amorphous oxides with Sn or Mg, HSE06's gaps were on average 31% too narrow, and HISS's and DD-PBE0's 12 and 15% off (root mean squares). What follows is of the same method in oxides of In, Ga and Zn alone. We found no measured thermodynamic level or formation energy of this defect in an amorphous film, so those and their trends with composition are unchecked. r²SCAN and HSE06 make H a shallow donor in crystalline ZnO, In₂O₃ and β-Ga₂O₃, as H or muonium is observed to be, while DD-PBE0 and HISS put its (+1/−1) level 0.3 eV under β-Ga₂O₃'s conduction edge. In dense amorphous InGaZnO₄ each method makes the lowest H⁺ stabler than the lowest H⁻ up to the conduction edge, in all eight cells, and in HSE06 no neutral atom was stable at any of 58 sites, as measured carriers and muons imply. A hydroxyl beside two trapped electrons, which was searched after that check, is stabler than the cell's lowest H⁺ at the edge in one of them in DD-PBE0 and HISS, and in none in r²SCAN or HSE06. With no bar set, H⁻'s filled level there (at the 50 or so sites where it stood out from the valence band) was on average 27% shallower in HSE06 than a measured state that grows with H but may be OH's, and 3 to 6% deeper in HISS and DD-PBE0. Five of hydrogen's harmonic wavenumbers in crystalline ZnO and In₂O₃ were 5.3% from measured ones in r²SCAN (root mean square, with the stretches' anharmonicity taken out), which just misses our bar of 5%. HSE06's gap of amorphous InGaZnO₄ is 21% under measured ones, and DD-PBE0's and HISS's are 8 to 9% over.", "cell": {"atoms": "In60 O90", "side_Å": 12.49, "film's_density_g/cm³": 7.01}, "site": "cell 5, site 92, an O that was chosen at random, apart from its cell's others", "cell's_gap_eV": {"r²SCAN": 0.99, "HSE06": 1.89, "DD-PBE0": 2.47, "HISS": 2.83, "HSE06, relaxed": 1.95}, "calculated_static_permittivity_in_the_correction": 16.6, "charges": [{"charge": "+1", "starting_structures": "61, of which 7 went to another place or bonding", "hydrogen_is": "a hydroxyl", "hydrogen": [{"nearest_O_Å": 0.968, "next_O_Å": 2.11, "between_those_O_Å": 2.59, "nearest_O's_metals": "In at 2.17 Å (6 O), In at 2.32 Å (7 O), In at 2.35 Å (7 O)", "Bader_charge_e": 0.57}], "from_the_chosen_site_Å": 2.19, "film's_change": {"furthest_move": "In by 0.33 Å"}, "atoms_within_3.5_Å_xyz": "H 0.00 0.00 0.00; O 0.19 0.83 0.45; O -0.28 0.38 -2.06; O -0.29 -2.20 -0.43; O 2.17 -1.05 -0.01; In 1.74 0.07 -1.79; In -1.06 0.90 2.23; In -1.04 2.25 -0.91; In -1.82 -1.21 -1.50; In 0.76 -2.14 1.40; O -1.07 -1.22 2.13; In 2.38 0.81 1.29; O -2.75 0.79 -1.05; O -1.96 2.43 1.05; O 2.89 1.43 -0.72; O 1.04 1.52 2.85", "H's_wavenumbers_cm⁻¹": [3658, 920, 763], "formation_energy_eV": {"r²SCAN": -1.39, "HSE06": -1.34, "DD-PBE0": -1.08, "HISS": -1.04, "HSE06, relaxed": -1.3}, "of_which_the_images'_correction_in_r²SCAN_eV": 0.09, "to_add_for_a_free_energy_eV": {"for its H, against 0.05 bar of H₂": {"100 °C": 0.45, "250 °C": 0.57}}}, {"charge": "0", "searched_without": "any start from the hydroxyl beside trapped electrons, which with one electron may be a form too, and the lowest", "starting_structures": "2, of which 2 gave electrons to the conduction band", "no_form": "r²SCAN found none here, and the hybrids weren't tried."}, {"charge": "−1", "searched_as": "H⁻ on metal", "starting_structures": "45, of which 1 went to another place or bonding and 22 gave electrons to the conduction band", "hydrogen_is": "H on metal", "hydrogen": [{"nearest_O_Å": 2.335, "its_metals": "In at 1.82 Å (5 O), In at 2.05 Å (5 O)", "Bader_charge_e": -0.45}], "from_the_chosen_site_Å": 2.75, "film's_change": {"furthest_move": "O by 0.75 Å", "move_over_0.5_Å": "1 O", "bonds_broken": "1 In–O"}, "atoms_within_3.5_Å_xyz": "H 0.00 0.00 0.00; In 1.13 1.18 0.80; In -1.73 -1.06 0.25; O -1.67 0.20 -1.62; O 2.19 -0.66 0.68; O 0.07 2.48 -0.61; O -2.14 0.75 1.26; In 0.63 1.19 -2.27; O 0.90 -0.92 -2.33; O -0.74 -1.73 2.01; O -0.49 -2.66 -0.73; In 1.68 -2.20 -0.75; In -2.03 2.03 -0.42; O 0.39 1.34 2.80; O 2.74 1.41 -1.18; In -1.16 -1.76 -2.58; In 1.20 -2.14 2.47", "H's_wavenumbers_cm⁻¹": [1587, 879, 689], "highest_filled_Kohn–Sham_level_with_over_8%_on_H,_where_near_or_over_the_valence_edge_eV": {"r²SCAN": -0.51, "HSE06": -1.24, "DD-PBE0": -1.81, "HISS": -2.04, "HSE06, relaxed": -1.28}, "formation_energy_eV": {"r²SCAN": 2.25, "HSE06": 2.16, "DD-PBE0": 1.9, "HISS": 1.77, "HSE06, relaxed": 2.13}, "of_which_the_images'_correction_in_r²SCAN_eV": 0.07, "to_add_for_a_free_energy_eV": {"for its H, against 0.05 bar of H₂": {"100 °C": 0.31, "250 °C": 0.43}}}, {"charge": "−1", "searched_as": "a hydroxyl beside two trapped electrons", "starting_structures": "83, of which 76 gave electrons to the conduction band and 4 went to another place or bonding", "hydrogen_is": "a hydroxyl", "hydrogen": [{"nearest_O_Å": 0.966, "next_O_Å": 2.27, "between_those_O_Å": 2.52, "nearest_O's_metals": "In at 2.16 Å (6 O), In at 2.24 Å (6 O), In at 2.27 Å (7 O)", "Bader_charge_e": 0.51}], "trapped_electrons": {"of_the_highest_filled_level": "In with 3 O has 18% (and gains 0.65 e), In with 5 O has 13% (and gains 0.46 e)", "closest_of_those_metals": "In–In at 3.00 Å, against 3.36 in the perfect film"}, "from_the_chosen_site_Å": 3.42, "film's_change": {"furthest_move": "O by 3.24 Å", "move_over_0.5_Å": "3 O and 1 In", "bonds_broken": "7 In–O", "bonds_made": "5 In–O"}, "atoms_within_3.5_Å_xyz": "H 0.00 0.00 0.00; O 0.26 -0.88 0.30; O -1.85 0.05 1.32; In -0.47 2.26 0.59; O 2.37 0.16 -0.53; In -1.82 -1.72 0.21; In 1.53 -1.69 -1.25; In 2.03 -0.42 1.64; In 1.30 1.60 -1.74; O -1.50 -1.35 -1.81; O 1.13 1.71 1.89; O -0.76 -2.87 1.71; O 2.39 -2.40 0.58; O 1.58 -0.40 -3.04", "H's_wavenumbers_cm⁻¹": [3632, 863, 735], "trapped_electrons'_Kohn–Sham_level_eV": {"r²SCAN": -0.41, "HSE06": -0.94, "DD-PBE0": -1.5, "HISS": -1.5, "HSE06, relaxed": -1.04}, "formation_energy_eV": {"r²SCAN": 2.93, "HSE06": 2.62, "DD-PBE0": 2.37, "HISS": 2.23, "HSE06, relaxed": 2.58}, "of_which_the_images'_correction_in_r²SCAN_eV": 0.04, "to_add_for_a_free_energy_eV": {"for its H, against 0.05 bar of H₂": {"100 °C": 0.44}}, "relaxed_at_+1,_in_r²SCAN_at_the_lower_cutoff": {"over_the_form_given_at_+1_eV": 2.49, "film's_furthest_atom_from_its_first_place_Å": 3.07}}], "level_(+1/−1)_from_the_conduction_edge_eV": {"r²SCAN": 1.82, "HSE06": 1.75, "DD-PBE0": 1.49, "HISS": 1.4, "HSE06, relaxed": 1.71}, "that_level_with_each_form_at_−1_eV": {"searched as H⁻ on metal": {"r²SCAN": 1.82, "HSE06": 1.75, "DD-PBE0": 1.49, "HISS": 1.4, "HSE06, relaxed": 1.71}, "searched as a hydroxyl beside two trapped electrons": {"r²SCAN": 2.16, "HSE06": 1.98, "DD-PBE0": 1.73, "HISS": 1.63, "HSE06, relaxed": 1.94}}, "stable_charge_at_the_conduction_edge,_before_any_hop": {"r²SCAN": "+1", "HSE06": "+1", "DD-PBE0": "+1", "HISS": "+1", "HSE06, relaxed": "+1"}, "those_methods_agree_on_it": true, "notes": ["In the second form at −1, the film doesn't go back once the defect is undone, but in r²SCAN stays 0.05 eV over where it began."], "note_on_the_runs": "A run of rough relaxations has up to four, with the time of all and the steps of the longest.", "run_times": ["rough r²SCAN relaxations of a search, in our DFT code, 57 runs (150 to 151 atoms): 38 to 1,339 s each on 4 vCPUs (AMD EPYC, Intel Xeon).", "relaxations with a learned potential, and not DFT, 2 runs (151 atoms): 6 s each on one shared H100.", "r²SCAN relaxation and single point, in our DFT code, 5 runs (150 to 151 atoms): 117 to 355 s each on 8 vCPUs (AMD EPYC, Intel Xeon).", "single points in HSE06, DD-PBE0, HISS, with the search for lower states, in our DFT code, 3 runs (151 atoms): 551 to 1,011 s each on 16 vCPUs (AMD EPYC).", "HSE06 relaxation and single point, in our DFT code, 3 runs (151 atoms): 317 to 537 s each on 16 vCPUs (AMD EPYC).", "r²SCAN force constants by finite differences, in our DFT code, 3 runs (151 atoms): 168 to 745 s each on 8 vCPUs (AMD EPYC, Intel Xeon).", "the molecule H₂ in each method, in our DFT code (2 atoms): 105 s on 8 vCPUs (AMD EPYC).", "single points in HSE06, DD-PBE0, HISS, with the search for lower states, in our DFT code (150 atoms): 38 s on one H100.", "HSE06 relaxation and single point, in our DFT code (150 atoms): 22 s on one H100.", "single points in r²SCAN, HSE06, DD-PBE0, HISS, with the search for lower states, in our DFT code (150 atoms): 1,859 s on 32 vCPUs (AMD EPYC).", "single points in HSE06, with the search for lower states, in our DFT code (150 atoms): 947 s on 32 vCPUs (AMD EPYC)."]}